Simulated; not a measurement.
{"formula": "Ra4Mn3AmO12", "space_group": "R-3m", "property": "effective masses", "method": {"name": "r²SCAN+U without spin–orbit coupling or phonons, as the bare bands' conductivity masses, averaged over each edge's carriers at 300 K", "program": "The DFT code and BoltzTraP2 26.3.1"}, "notes": ["A carrier's mass is the harmonic mean over directions.", "The distance to the next band is the least at one k-point, among the states within 0.1 eV of the edge.", "The masses are averaged over magnetic domains.", "The moments are held in their order, which a real crystal may have lost at 300 K. Another order, even of nearly the same energy, can halve or double a heavy mass.", "Values are capped at 50 mₑ. A heavier mass is only rough, and the interpolation's noise can make it far too light.", "These masses can depend strongly on the U, and with the same U two codes differed by a quarter in one of our tests. Real carriers in such a crystal may hop as small polarons, which are left out.", "In reality an actinide's 5f bands are much changed by spin–orbit coupling and by correlation, which are left out, so the figures for any edge that is made of them are only a rough guide.", "The remaining notes are on the crystal's structure and ground state.", "Nearly all the compounds of Am and Ra from which the hull is built are copies of like elements' compounds, so a missing competing phase is likelier than usual.", "A partly filled 5f shell has several states in r²SCAN, and a calculation can end in one that is up to 0.1 eV per atom above the lowest, with another gap and another ranking of the magnetic orders. In our tests against measurement, r²SCAN bound trivalent americium too weakly, by about 0.8 eV for each Am atom, and tetravalent by 0.4. So it can make americium divalent where it really isn't.", "The ground state's moments on americium are the spins alone, without the orbital moments that spin–orbit coupling brings. In trivalent americium, the usual kind, the orbital moment cancels the spin, so americium may really have no moment.", "r²SCAN puts the filled 5f levels of americium too high and the empty ones too low, so the real gap may be much wider than r²SCAN's, as it was by 1.5 to 2 eV in our tests of three dioxides.", "With spin–orbit coupling a gap in r²SCAN+U is usually too narrow, so it needn't be nearer the real one than the gap without.", "r²SCAN+U can choose the wrong magnetic order, or give one to a crystal that really has none."], "caution": "Some of these results are doubtful; see the notes after them.", "values": {"electron_mass_mₑ": 43, "electron_masses_by_direction_mₑ": {"in the ab plane": 35, "along c": "over 50"}, "electron_density_of_states_mass_mₑ": 20, "effective_density_of_conduction_states_at_300_K_per_cm3": 2.2e+21, "distance_to_the_next_conduction_band_of_its_spin_eV": 0.0, "hole_mass_mₑ": 23, "hole_masses_by_direction_mₑ": {"in the ab plane": 16, "along c": "over 50"}, "hole_density_of_states_mass_mₑ": 12, "effective_density_of_valence_states_at_300_K_per_cm3": 1e+21, "distance_to_the_next_valence_band_of_its_spin_eV": 0.0}, "structure": {"cell": {"a": 5.915, "c": 28.721}, "sites": [["Ra", "6c", 0, 0, 0.2158], ["Ra", "6c", 0, 0, 0.3693], ["Mn", "3a", 0, 0, 0], ["Mn", "6c", 0, 0, 0.0877], ["Am", "3b", 0, 0, 0.5], ["O", "18h", 0.1427, 0.8573, 0.9575], ["O", "18h", 0.1565, 0.8435, 0.1231]], "relaxed_in": "r²SCAN+U (U = 1.7 eV on Mn)", "starting_structure": "a guess, made by putting other elements into another crystal's structure, with its cell estimated from like compounds, by learned potentials and a fit to DFT's volumes"}, "ground_state": {"method": "r²SCAN+U", "program": "dft", "energy_above_hull_meV_per_atom": 0, "magnetic_order": "antiferromagnetic"}, "notes_on_the_results": {"notes": ["Electrons: 34.8 mₑ in the ab plane and 78 along c, with a harmonic mean of 42.6. Their density-of-states mass, with all bands and valleys, is 20.0 mₑ. At the edge's own wavevector, the next band of its spin lies 0.08 eV higher. Among the states within 0.1 eV of the edge, that vertical distance falls to zero.", "Holes: 15.8 mₑ in the ab plane and 150 along c, with a harmonic mean of 22.6. Their density-of-states mass, with all bands and valleys, is 12.0 mₑ. At the edge's own wavevector, the next band of its spin lies 0.12 eV lower. Among the states within 0.1 eV of the edge, that vertical distance falls to zero.", "The gap of these bands, 1.19 eV, is well under HSE06's, 2.80, so their edges may be other states than the real ones, or have other shapes.", "The magnetic cell is twice as large as the crystal's primitive cell. That folds the bands, so the next band can be the same one, brought from another wavevector.", "The remaining notes are on the crystal's structure and ground state.", "In its magnetic order, a distortion strains the crystal by up to 0.5% and shifts atoms by up to 0.03 Å, which is averaged out in the structure that is given.", "The ground state's band edges weren't searched for again with spin–orbit coupling, so its gap with that may be too wide."], "on_the_method": {"known_error": "We have no test on magnets or on bands as narrow as its electrons' and holes', whose masses depend strongly on the functional and the U, and whose real carriers often hop as small polarons."}}, "run_times": {"this_property": ["r²SCAN+U single point with band energies, 7 runs (40 atoms, 80 k-points, spin-polarised): from 2.3 min (bands at 1 k-point) to 11 min (bands at 160 k-points) on 16 vCPUs (Intel Xeon), summing to 52 min.", "BoltzTraP2, band interpolation and Boltzmann transport (40 atoms, 12 bands, 185 irreducible k-points): 4 s on 4 vCPUs (AMD EPYC).", "Together these used 14 vCPU-hours."]}}